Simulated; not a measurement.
{"formula": "La2CoPdN", "space_group": "P4/mmm", "property": "Bader charges", "method": {"name": "r²SCAN, with Bader's analysis of the density", "program": "our DFT code", "known_error": "In our tests on over 100 crystals, our DFT code's and VASP's mean charges of an element differed by 0.01 e in the median, and by about 0.3 e at most, in perchlorates, where our DFT code's match a calculation with all the electrons."}, "notes": ["A Bader charge is not an oxidation state: in a salt it's usually smaller, and in an alloy it also counts how the atoms share the space.", "Our own script averages the atoms' charges, and gives any maximum of the density on a bond between two like atoms of a non-metal or metalloid to those atoms.", "Electrons between the atoms, as in an electride, count as an atom's unless the density has a maximum there.", "The remaining notes are on the crystal's structure and ground state.", "r²SCAN can give a metal moments that are too large, or that the real one lacks, and can choose the wrong order.", "r²SCAN puts the magnetic metals Cr, Fe and Co too low in energy beside many of their compounds, so this crystal's energy above the hull may be too high."], "values": {"mean_charges_e": {"La": 1.49, "Co": 0.01, "Pd": -1.39, "N": -1.61}, "mean_basin_volumes_Å3": {"La": 21.4, "Co": 16.6, "Pd": 27.8, "N": 12.1}}, "structure": {"cell": {"a": 5.211, "c": 3.652}, "sites": [["La", "2e", 0, 0.5, 0.5], ["Co", "1a", 0, 0, 0], ["Pd", "1c", 0.5, 0.5, 0], ["N", "1b", 0, 0, 0.5]], "relaxed_in": "r²SCAN", "starting_structure": "a calculated one from the Alexandria database"}, "ground_state": {"method": "r²SCAN", "program": "our DFT code", "energy_above_hull_meV_per_atom": 106, "magnetic_order": "antiferromagnetic"}, "run_times": {"this_property": ["Our DFT code, r²SCAN single point with Bader charges (10 atoms, 512 k-points, spin-polarised): 34 s on 16 vCPUs (AMD EPYC)."]}}